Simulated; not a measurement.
{"formula": "SrGa2O4", "space_group": "P2_1/c", "property": "point defect", "of": {"defect": "Mg on Ga's site", "site": ["Ga", "4e", 0.4025, 0.6348, 0.593]}, "method": {"name": "r²SCAN supercell at one k-point, searched from several starting structures in PBEsol, relaxed in VASP, given its energies by single points in our DFT code, corrected for its size, and set against HSE06's band edges, with VASP's changes of energy in a larger supercell of 224 atoms", "program": "VASP 6.6.1 for the supercells' structures, with our DFT code for their energies, our DFT code for the band edges and the permittivity, and pydefect 0.10.1 for the correction", "known_error": "Twenty-four acceptors' levels were 0.26 eV from measured ones on average, and mostly too deep, and localised holes were up to 0.8 eV too deep; formation energies were 0.5 eV off for Schottky and Frenkel pairs, nearly all in halides, and a like calculation of neutral oxygen vacancies was 0.8 eV off; those tests had no larger supercell, with which 21 acceptors' error fell from 0.22 to 0.16 eV. All those tests but the oxygen vacancies' had VASP's energies for the supercells, and not our DFT code's. The cells weren't relaxed again in our DFT code, which would usually change the energies only slightly. A capture's relaxation and emission peak are more sensitive to that."}, "notes": ["The remaining notes are on the crystal's structure and ground state.", "The gap in r²SCAN is typically 20 to 30% too narrow, by our tests."], "caution": "Some of these results are doubtful; see the notes after them.", "values": {"host_band_gap_eV": 4.53, "stable_charges": [1, 0, -1], "transition_levels": [{"charges": "+1/0", "above_valence_band_eV": null, "below_conduction_band_eV": null}, {"charges": "0/-1", "above_valence_band_eV": 1.55, "below_conduction_band_eV": 2.98, "kind": "hole localised at the defect"}], "formation_energy_with_fermi_level_at_valence_band_top_eV": {"+1": 1.14, "0": 1.67, "-1": 3.22}, "formation_energy_with_fermi_level_in_mid_gap_eV": 0.95, "growth_for_these_energies": {"favours_the_defect": "most", "chemical_potentials_from_elements_at_0_K_eV": {"Mg": -4.85, "Ga": -3.8}, "in_equilibrium_with": ["O₂ gas at 1000 K and 1 bar", "solid Sr₃Ga₄O₉ from the Materials Project", "solid MgO from the Materials Project"]}, "unpaired_electrons": {"+1": 0, "0": 1, "-1": 0}, "capture_of_a_carrier": {"charge_before": 0, "captures": "electron", "zero_phonon_line_eV": 2.98, "relaxation_energy_eV": 1.53, "mean_phonon_energy_meV": 49, "huang_rhys_factor": 31.3, "classical_barrier_to_nonradiative_capture_eV": 0.34, "emission_peak_if_radiative_eV": 1.45, "emission_width_at_300_K_eV": 0.75}}, "structure": {"cell": {"a": 8.119, "b": 10.752, "c": 12.002, "beta": 131.05}, "sites": [["Sr", "4e", 0.2035, 0.1532, 0.1994], ["Sr", "4e", 0.2208, 0.6089, 0.2256], ["Ga", "4e", 0.1683, 0.1144, 0.905], ["Ga", "4e", 0.2585, 0.6142, 0.9296], ["Ga", "4e", 0.3486, 0.1371, 0.5677], ["Ga", "4e", 0.4025, 0.6348, 0.593], ["O", "4e", 0.0829, 0.5353, 0.7498], ["O", "4e", 0.1056, 0.2413, 0.4542], ["O", "4e", 0.1852, 0.7164, 0.4163], ["O", "4e", 0.2449, 0.5197, 0.0524], ["O", "4e", 0.3165, 0.0266, 0.0794], ["O", "4e", 0.3144, 0.1165, 0.8355], ["O", "4e", 0.4524, 0.135, 0.472], ["O", "4e", 0.4637, 0.7176, 0.7516]], "relaxed_in": "r²SCAN", "starting_structure": "a calculated one from the Materials Project"}, "ground_state": {"method": "r²SCAN", "program": "our DFT code", "energy_above_hull_meV_per_atom": 0, "magnetic_order": "none"}, "notes_on_the_results": {"notes": ["Charges from +1 to −1 were calculated, in a supercell of 112 atoms whose images lie 12.0 Å apart. There, at one mean-value k-point, away from Γ, VASP relaxed 57 defect structures with PBEsol, and then, with r²SCAN, the best at each charge that the defect held. A relaxation stops, often at its first step in the second functional, once it is predicted to gain under 4 meV more in the first or 8 meV in the second, and that gain is counted. One that runs out of steps may have up to 50 meV left. The size correction (after Kumagai and Oba) uses a static permittivity of 8.9 to 13.2 by axis. Each of three sites of Ga had its own search through the charges. The numbers here are for the site Ga4, on which the defect costs least in r²SCAN, to within 0.05 eV, at a charge of 0. Of the four sites that Ga has, only three were calculated.", "Aligned by the mean electrostatic potential, HSE06's valence-band top lies 0.80 eV below r²SCAN's, and its conduction-band bottom 0.33 eV above r²SCAN's, whose gap is 3.39 eV with the supercell's settings. Unless it is said below, a deep level stays put while those edges move, so its depth changes by that edge's shift.", "The formation energies and levels are from single points in our DFT code with r²SCAN, at the same k-point, on the structures that VASP relaxed: the perfect cell's and the defect's at charges of +1, 0 and −1, and also as the trapped hole distorts it. The elements' energies are our DFT code's too, as the chemical potentials are. The structures, the spins, the orbitals that decide which states count, the changes in the larger supercell and the relaxation that follows a capture are VASP's. So are r²SCAN's own gap and band edges above, and the energy by which the perfect crystal traps a carrier, which therefore compares only roughly with the energies here. Any other structure's energy is VASP's, plus the two codes' difference at the nearest of those charges.", "With r²SCAN, VASP also relaxed the states that are stable or nearly so in a larger supercell, of 224 atoms whose images lie 16.1 Å apart, and corrected them likewise. That changed their energies by −0.11 eV at +1, 0.00 eV at 0 with the hole trapped and 0.00 eV at −1. The results include those changes, while the structures, the relaxation that follows a capture and any other state's energy are the first cell's. Counting from the valence-band top, the first cell alone gave (+1/0) unsettled at 0.42 eV; (0/−1) at 1.54 eV.", "The level (+1/0) isn't settled, since if the localised hole comes out too deep, it comes out too near the valence band. The crossing (+1/−1) doesn't depend on that, and lies 1.04 eV above the valence-band top. At the level (0/−1) the hole is localised on a pair of O that were 3.01 Å apart. Its energy is taken from the orbital that it empties, in the distorted cell with that orbital filled, since r²SCAN would spread it out, and moves with the valence-band top from r²SCAN to HSE06.", "At a charge of −1, it has 4 O at 1.92 to 1.97 Å, where Ga had 4 O at 1.84 to 1.86 Å. At a charge of +1, it has 5 O at 1.90 to 2.15 Å, where Ga had 4 O at 1.84 to 1.86 Å, and lies 0.5 Å off the site, and 2 O atoms have moved 0.9 Å off their sites, and two O have formed a bond of 1.52 Å. At a charge of 0 the defect has the localised hole. It is shared by two O, which close from 3.01 to 2.38 Å and hold 51% and 37% of its orbital.", "At a charge of 0 the defect can capture an electron from the conduction-band bottom, which frees 2.98 eV. The atoms then move, by 4.0 amu^½ Å in mass-weighted distance, and give 1.53 eV to phonons, so the emission peaks at 1.45 eV. Of that relaxation, 0.36 eV is the correction for the cell's size, mostly for the ions' polarisation beyond it. The motion and its forces are only those within the cell. By the forces that set off that motion, the phonons' mean energy is 49 meV, and so the Huang–Rhys factor is 31. That makes the band 0.64 eV wide at half its height in the cold, and 0.75 eV at 300 K. The two states' parabolas cross 0.34 eV up, which is the classical barrier to capture without light. Any error in HSE06's gap passes into these energies. Stiff modes rule the phonons' mean energy, so the Huang–Rhys factor is a lower bound. In our tests in GaN, this method's emission peaks were 0.15 to 0.9 eV too low.", "At a charge of +1 at least one starting structure didn't settle, or rearranged the whole cell, and is left out.", "The levels on the other sites are only for information, and are from r²SCAN's energies in the first supercell, counted from HSE06's valence-band top. On Ga2 it costs 0.17 eV more in mid-gap, and has (+1/0) at 0.93 eV; (0/−1) at 1.44 eV. On Ga3 it costs 0.19 eV more in mid-gap, and has (+1/0) at 0.90 eV; (0/−1) at 1.47 eV.", "By this method a hole also traps itself in the perfect crystal, by 1.16 eV, so no more than the rest of its depth binds it to the defect.", "These numbers aren't settled, and are only for information. Counted from the valence-band top, the runs put the level (+1/0) at 0.54 eV.", "O₂ is taken as no richer than at 1000 K and 1 bar, and all else is at 0 K. With the Fermi level less than 1.31 eV below the conduction-band bottom its energy is below zero, so it would form until it had pushed the Fermi level back.", "This Mg has no valence electron left to give once the defect's charge is −1, so at +1 the further holes are on the host's atoms. Only the nearest neighbours are listed, so longer bonds may be left out. An element's sites are numbered in the order in which the structure lists them. HSE06 often makes so wide a gap too narrow, by a few tenths of an eV or, in the widest, by over 2 eV, so levels may lie further from one edge or both than is given, and one just inside the true gap may be missed. The edges' error also passes into the formation energies of charged states, and of those with a shallow or localised carrier."]}, "run_times": {"this_property": ["Our DFT code, r²SCAN single point (56 atoms, 16 k-points): 11 s on 16 vCPUs (AMD EPYC).", "Our DFT code, HSE06 single point with band energies (56 atoms, 8 k-points, bands at 5 k-points): 5.8 min on 32 vCPUs (AMD EPYC).", "Our DFT code, r²SCAN single point with band energies (56 atoms, 36 k-points, bands at 4 k-points): 20 s on 16 vCPUs (AMD EPYC).", "Our DFT code, r²SCAN DFPT Γ-point phonons, permittivity and Born charges with their ground state (56 atoms, 16 k-points, further k-points of its own for the field's response): 9.4 min on 16 vCPUs (AMD EPYC).", "pydefect, finite-size charge corrections, 60 runs: 2 to 4 s each on 4 vCPUs, summing to 2.7 min.", "Our DFT code, r²SCAN single point, 5 runs (112 atoms, 1 k-point): from 42 s (charged cell) to 2.3 min (spin-polarised) on 4 vCPUs (Intel Xeon), summing to 6.7 min.", "Our DFT code, r²SCAN single point with band energies (56 atoms, 36 k-points, bands at 12 k-points): 73 s on 4 vCPUs (Intel Xeon).", "Its runs, timed or not, include those on the perfect crystal, and any on an element, but not those behind its hull of competing phases."]}}